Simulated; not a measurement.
{"formula": "Na2Li3AuO4", "space_group": "C2/m", "property": "electric field gradients and quadrupole couplings", "method": {"name": "r²SCAN", "program": "dft", "known_error": "These runs use's own PAW data, which differ from the ground state's."}, "notes": ["The gradients are for atoms at rest. Vzz is the tensor's principal value of largest size. A coupling is the size of eQVzz/h, for the isotope's tabulated quadrupole moment Q (Stone, IAEA, INDC(NDS)-0833, 2021). A site's number counts its element's sites in the structure's order.", "Spin–orbit coupling is left out, which can move the gradients at and beside Au. In our tests it moved some heavy elements' by next to nothing, and Bi's in Bi₂Se₃ by over half.", "The remaining notes are on the crystal's structure and ground state.", "In our tests on compounds of Rh, Ir, Pd, Pt or Au with oxygen or a halogen, the gap in r²SCAN was typically 30 to 50% narrower than HSE06's, which may itself be too wide."], "values": {"sites": {"Na": {"Vzz_1e21_V_per_m2": -2.18, "asymmetry": 0.26, "isotope": "23Na", "quadrupole_coupling_size_MHz": 5.47, "highest_NQR_line_MHz": 2.77}, "Li1": {"Vzz_1e21_V_per_m2": 0.44, "asymmetry": 0.13, "isotope": "7Li", "quadrupole_coupling_size_MHz": 0.427, "highest_NQR_line_MHz": 0.214}, "Li2": {"Vzz_1e21_V_per_m2": -0.162, "asymmetry": 0.53, "isotope": "7Li", "quadrupole_coupling_size_MHz": 0.157, "highest_NQR_line_MHz": 0.082}, "Au": {"Vzz_1e21_V_per_m2": 28.5, "asymmetry": 0.08, "Vzz_axis": "at 89° to its shortest bond (to O)", "isotope": "197Au", "quadrupole_coupling_size_MHz": 377, "highest_NQR_line_MHz": 189}, "O": {"Vzz_1e21_V_per_m2": 13.1, "asymmetry": 0.15, "isotope": "17O", "quadrupole_coupling_size_MHz": 8.11, "highest_NQR_line_MHz": 2.42}}}, "structure": {"cell": {"a": 4.919, "b": 9.77, "c": 5.159, "beta": 108.22}, "sites": [["Na", "4g", 0, 0.3125, 0], ["Li", "2a", 0, 0, 0], ["Li", "4h", 0, 0.214, 0.5], ["Au", "2d", 0, 0.5, 0.5], ["O", "8j", 0.2299, 0.1422, 0.2788]], "relaxed_in": "r²SCAN", "starting_structure": "a calculated one, made by putting other elements into a structure from the Materials Project or the Crystallography Open Database and relaxing it with the learned potential PET-OMat"}, "ground_state": {"method": "r²SCAN", "program": "dft", "energy_above_hull_meV_per_atom": 24, "magnetic_order": "none"}, "notes_on_the_results": {"notes": ["By Löwdin's projections in the DFT code, Au's d orbitals hold 9.03 electrons, and dxy + dx²−y² − (dxz + dyz)/2 − dz² is −0.62, with z along the axis of Vzz. These counts move charge from anions to cations, so they compare only between sites with like neighbours, and to about 0.03 electron. A positive imbalance makes Vzz more positive, but uneven p orbitals, which aren't counted, often outweigh it.", "The gradient at Au is less sure than the known error says. Those of linear gold(I) were 11 to 38% too small, and those of square-planar gold(III) up to 1.9 mm/s off, most of all where the measured one is near zero."]}, "run_times": {"this_property": ["r²SCAN single point with electric field gradients (10 atoms, 320 k-points): 26 s on 4 vCPUs (Intel Xeon).", "r²SCAN single point (10 atoms, 320 k-points): 19 s on 4 vCPUs (Intel Xeon).", "Together these used 3.0 vCPU-minutes."]}}